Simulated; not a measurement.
{"formula": "ZnP2O6", "space_group": "C2/c", "property": "point defect", "of": {"defect": "O vacancy", "site": ["O", "8f", 0.148, 0.494, 0.4584]}, "method": {"name": "HSE06 supercell at one k-point, with the atoms held where r²SCAN left them after a search in PBEsol, and corrected for its size", "program": "VASP 6.6.1, with our DFT code for the band gap and the permittivities, and pydefect 0.10.1 for the correction", "known_error": "Seven anion vacancies' levels were 0.5 eV from measured ones on average."}, "notes": ["Only the nearest neighbours are listed, so longer bonds may be left out.", "The remaining notes are on the crystal's structure and ground state.", "The gap in r²SCAN is typically 20 to 30% too narrow, by our tests."], "caution": "Some of these results are doubtful; see the notes after them.", "structure": {"cell": {"a": 9.752, "b": 8.874, "c": 4.982, "beta": 108.44}, "sites": [["Zn", "4e", 0, 0.117, 0.25], ["P", "8f", 0.2132, 0.4101, 0.241], ["O", "8f", 0.125, 0.0734, 0.6578], ["O", "8f", 0.148, 0.494, 0.4584], ["O", "8f", 0.1495, 0.2571, 0.191]], "relaxed_in": "r²SCAN", "starting_structure": "a measured one from the Crystallography Open Database"}, "values": {"host_band_gap_eV": 7.08, "stable_charges": [2, 0, -1, -2], "further_charges_may_be_stable": true, "transition_levels": [{"charges": "+2/0", "above_valence_band_eV": 3.19, "below_conduction_band_eV": 3.89}, {"charges": "0/-1", "above_valence_band_eV": 5.61, "below_conduction_band_eV": 1.47}, {"charges": "-1/-2", "above_valence_band_eV": 5.7, "below_conduction_band_eV": 1.38}]}, "ground_state": {"method": "r²SCAN", "program": "our DFT code", "energy_above_hull_meV_per_atom": 0, "magnetic_order": "none"}, "notes_on_the_results": {"notes": ["Charges from +2 to −2 were calculated, in a supercell of 72 atoms whose images lie 9.8 Å apart. There, at one mean-value k-point, away from Γ, VASP relaxed 16 defect structures with PBEsol, and then, with r²SCAN, the best at each charge that the defect held. A relaxation stops, often at its first step in the second functional, once it is predicted to gain under 4 meV more in the first or 8 meV in the second, and that gain is counted. One that runs out of steps may have up to 50 meV left. The size correction (after Kumagai and Oba) uses a static permittivity of 5.6 to 7.5 by axis. Of three sites it is on the one that is lowest at a charge of +2, by 0.29 and 0.90 eV in PBEsol. Its other charges were started only there, and on another site its levels may differ.", "VASP then ran HSE06 on five of the defect's structures and on the perfect cell, with the atoms held. Those are the states that were stable in r²SCAN or might become so, and the hybrid hasn't tested any other charge. The valence-band top is the perfect cell's highest level, moved by r²SCAN's step from its k-point to the true top, and the gap of 7.1 eV is HSE06's by our DFT code.", "As the Fermi level rises through the gap, the defect's charge seems to go from +2 to 0, then −1, then −2. (+2/0) lies 3.19 eV above the valence-band top and 3.89 eV below the conduction-band bottom. It takes more than one electron at once (negative U), and there the charge +1 lies 1.56 eV higher. (0/−1) lies 5.61 eV above the valence-band top and 1.47 eV below the conduction-band bottom. (−1/−2) lies 5.70 eV above the valence-band top and 1.38 eV below the conduction-band bottom.", "Counting from the valence-band top, the study from r²SCAN's energies, in the same gap, has (+2/0) at 3.04 eV; (0/−1) at 5.49 eV; (−1/−2) at 5.79 eV.", "At a charge of +2, one P atom nearby moves 1.0 Å away from the site, and then has 4 O at 1.47 to 1.72 Å, while one other P atom moves 0.9 Å away from the site. At a charge of 0, its 2 nearest P (at first 1.60 Å away) move about 0.25 Å inwards. At a charge of −1, with one unpaired electron and 57% of the atoms' spin on two P, its 2 nearest P (at first 1.60 Å away) move about 0.1 Å inwards. At a charge of −2, its 2 nearest P (at first 1.60 Å away) move by under 0.05 Å on average.", "The study in r²SCAN has these doubts, which the hybrid hasn't tested. A separate search, for the crystal's neutral vacancies, which our DFT code relaxed from a learned potential's guesses, found this defect lower, with a formation energy at the valence-band top of 1.12 eV at a charge of 0, though perhaps on another site. So a stable charge or a level may be missing or wrong here.", "The charge −1 is stable by only 0.04 eV, which is within this method's error, so it may not be stable at all. HSE06 often makes so wide a gap too narrow, by a few tenths of an eV or, in the widest, by over 2 eV, so levels may lie further from one edge or both than is given, and one just inside the true gap may be missed."]}, "run_times": {"this_property": ["Our DFT code, r²SCAN single point (18 atoms, 48 k-points): 9 s on 4 vCPUs (AMD EPYC).", "Our DFT code, HSE06 single point with band energies (18 atoms, 30 k-points, bands at 3 k-points): 57 s on 16 vCPUs (AMD EPYC).", "Our DFT code, r²SCAN single point with band energies (18 atoms, 90 k-points, bands at 4 k-points): 16 s on 4 vCPUs (AMD EPYC).", "Our DFT code, r²SCAN DFPT Γ-point phonons, permittivity and Born charges with their ground state (18 atoms, 48 k-points, further k-points of its own for the field's response): 29 s on 16 vCPUs (AMD EPYC).", "pydefect, finite-size charge corrections, 20 runs: 2 to 4 s each on 4 vCPUs, summing to 48 s.", "Its runs, timed or not, include those on the perfect crystal, and the semilocal search for the defect's structures."]}}